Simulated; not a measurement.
{"formula": "Y2NbRu5Si2", "space_group": "P4/mbm", "property": "Mössbauer parameters", "of": {"nucleus": "99Ru"}, "method": {"name": "r²SCAN", "program": "dft", "known_error": "In our tests its isomer shifts missed 11 measured ones by 0.06 mm/s on average, of a range of 1.9."}, "notes": ["The parameters are for atoms at rest. Velocities are for the γ ray of 89.4 keV. The coupling is eQVzz, for the excited level's tabulated quadrupole moment Q of +231 mb (Stone, IAEA, INDC(NDS)-0833, 2021). A site's number counts its element's sites in the structure's order.", "The isomer shift is against Ru metal, from the density at the nucleus by a straight line that is fitted to the measured shifts of 11 sites. Four of those are complex ions, which we calculated in salts of our own choice. We haven't compared this nucleus's calculated couplings with measured ones."], "structure": {"cell": {"a": 10.021, "c": 3.218}, "sites": [["Y", "4g", 0.1734, 0.6734, 0], ["Nb", "2a", 0, 0, 0], ["Ru", "2c", 0, 0.5, 0.5], ["Ru", "8j", 0.0679, 0.2084, 0.5], ["Si", "4g", 0.3742, 0.8742, 0]], "relaxed_in": "r²SCAN", "starting_structure": "a calculated one from the Alexandria database"}, "values": {"sites": {"Ru1": {"isomer_shift_mm_per_s": -0.3, "quadrupole_coupling_mm_per_s": 0.63, "Vzz_1e21_V_per_m2": 8.17, "asymmetry": 0.29, "Vzz_axis": "along c"}, "Ru2": {"isomer_shift_mm_per_s": -0.25, "quadrupole_coupling_mm_per_s": -0.33, "Vzz_1e21_V_per_m2": -4.28, "asymmetry": 0.27, "Vzz_axis": "at right angles to c"}}, "mean_isomer_shift_mm_per_s": -0.26}, "ground_state": {"method": "r²SCAN", "program": "dft", "energy_above_hull_meV_per_atom": 0, "magnetic_order": "none"}, "notes_on_the_results": {"notes": ["By Löwdin's projections, Ru1's d orbitals hold 7.55 electrons, and dxy + dx²−y² − (dxz + dyz)/2 − dz² is +0.17, with z along the axis of Vzz; Ru2's d orbitals hold 7.46 electrons, and dxy + dx²−y² − (dxz + dyz)/2 − dz² is −0.22, with z along the axis of Vzz. These counts move charge from anions to cations, so they compare only between sites with like neighbours, and to about 0.03 electron. A positive imbalance makes Vzz more positive, but uneven p orbitals, which aren't counted, often outweigh it."]}, "run_times": {"this_property": ["r²SCAN single point with electric field gradients, 2 runs (20 atoms): 10 s (288 k-points) and 24 s (600 k-points) on 16 vCPUs (Intel Xeon).", "r²SCAN single point (20 atoms, 288 k-points): 19 s on 16 vCPUs (Intel Xeon).", "Together these used 14 vCPU-minutes."]}}